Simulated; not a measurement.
{"formula": "Mg3CdTe4", "space_group": "P-43m", "property": "lattice thermal conductivity", "of": {"temperature_K": 300}, "method": {"name": "the phonons' Boltzmann equation with three-phonon, four-phonon and isotope scattering, and wave-like tunnelling between branches, on forces from r²SCAN+rVV10", "program": "The DFT code, phono3py 4.13 and FourPhonon 1.3, with our own scripts for the force constants", "known_error": "In our test of r²SCAN near 300 K on 44 crystals that are bonded in three dimensions, it lay typically 13% above single crystals' measured values and 50% above polycrystals', and one in ten was off by a factor of 2."}, "notes": ["The conductivity is the ordered model's. Scattering by disorder is left out, so the disordered alloy's may be several times lower, above all where it mixes unlike masses.", "The conductivity is a mean over directions, for the perfect lattice as it is at 0 K, whether or not that survives to this temperature.", "The force constants were fitted to the forces in 78 randomly displaced supercells, with Born charges found by perturbation theory with r²SCAN.", "The strongest bonds set the cubic forces' share, which says little of a loosely held atom.", "The carriers' medians are weighted by the heat that each mode carries, and that of the free path needn't be the product of the other two. These medians follow whichever modes still carry the heat, so more scattering can raise them.", "Branches are counted from the lowest at each wavevector.", "The phonons' mesh has 1,331 wavevectors, and a listed mode's share of the heat is that of all its equivalent wavevectors together. The modes nearest Γ also stand for the longer waves that the mesh misses, so their shares, and those of the lowest frequencies, depend on the mesh. The four-phonon rates are sampled at random, so the lifetime and share of a mode that is scattered mostly that way can be far off.", "Tunnelling between branches is in the conductivity, and is left out of the shares of the heat and of the medians. Tunnelling isn't calculated again for any figure in grains, with one isotope or without four-phonon scattering.", "The grains' walls are taken to scatter every phonon.", "Wavevectors q are in the reciprocal axes of the conventional cell.", "The values leave out spin–orbit coupling.", "The remaining notes are on the crystal's structure and ground state.", "The gap in r²SCAN+rVV10 is typically 20 to 30% too narrow, by our tests.", "With spin–orbit coupling a gap in r²SCAN+rVV10 is usually too narrow, so it needn't be nearer the real one than the gap without."], "values": {"conductivity_W_per_m_K": 6.6, "isotopically_pure_conductivity_W_per_m_K": 6.7, "conductivity_in_100_nm_grains_W_per_m_K": 3.0, "lattice_thermal_diffusivity_mm2_per_s": 5.6, "isochoric_heat_capacity_MJ_per_m3_K": 1.17, "heat_carriers": {"median_free_path_nm": 120, "median_speed_km_per_s": 1.8, "median_lifetime_ps": 74, "percent_of_heat_capacity_that_carries_half_the_heat": 1.1}, "frequency_below_which_heat_is_carried_cm-1": {"50%": 26, "90%": 67}, "percent_of_heat_by_frequency_cm-1": {"0 to 10": 14, "10 to 20": 21, "20 to 30": 19, "30 to 40": 18, "40 to 50": 7, "50 to 60": 7, "60 to 70": 5, "70 to 80": 3, "80 to 90": 2, "over 90": 4}, "percent_of_heat_by_branch": {"1": 27, "2": 29, "3": 18, "4": 2, "5": 2, "6": 5, "7 to 24": 18}, "modes_that_carry_the_most_heat": [{"branch": 1, "at": "q = (1/11, 0, 0)", "equivalent_wavevectors": 6, "frequency_cm-1": 9, "speed_km_per_s": 2.0, "lifetime_ps": 860, "percent_of_heat": 6.5}, {"branch": 2, "at": "q = (1/11, 0, 0)", "equivalent_wavevectors": 6, "frequency_cm-1": 9, "speed_km_per_s": 2.0, "lifetime_ps": 860, "percent_of_heat": 6.5}, {"branch": 3, "at": "q = (1/11, 1/11, 0)", "equivalent_wavevectors": 12, "frequency_cm-1": 24, "speed_km_per_s": 3.5, "lifetime_ps": 140, "percent_of_heat": 5.9}, {"branch": 3, "at": "q = (1/11, 0, 0)", "equivalent_wavevectors": 6, "frequency_cm-1": 16, "speed_km_per_s": 3.4, "lifetime_ps": 220, "percent_of_heat": 5.0}, {"branch": 2, "at": "q = (1/11, 1/11, 0)", "equivalent_wavevectors": 12, "frequency_cm-1": 15, "speed_km_per_s": 2.1, "lifetime_ps": 280, "percent_of_heat": 4.3}, {"branch": 1, "at": "q = (2/11, 1/11, 0)", "equivalent_wavevectors": 24, "frequency_cm-1": 16, "speed_km_per_s": 1.9, "lifetime_ps": 150, "percent_of_heat": 2.9}, {"branch": 2, "at": "q = (2/11, 1/11, 1/11)", "equivalent_wavevectors": 24, "frequency_cm-1": 19, "speed_km_per_s": 1.6, "lifetime_ps": 150, "percent_of_heat": 1.9}, {"branch": 3, "at": "q = (2/11, 1/11, 0)", "equivalent_wavevectors": 24, "frequency_cm-1": 36, "speed_km_per_s": 3.0, "lifetime_ps": 40, "percent_of_heat": 1.9}], "heat_capacity_weighted_anharmonic_linewidth_percent_of_frequency": 1.1, "cubic_forces_at_classical_thermal_displacements_percent_of_harmonic": 23, "four_phonon_percent_of_heat_carrying_phonons_scattering": 20, "tunnelling_percent_of_conductivity": 1}, "structure": {"cell": {"a": 6.458}, "sites": [["Mg", "3c", 0, 0.5, 0.5], ["Cd", "1a", 0, 0, 0], ["Te", "4e", 0.253, 0.253, 0.253]], "relaxed_in": "r²SCAN+rVV10", "starting_structure": "an ordered model of a disordered alloy, made by putting other elements into a structure from the Materials Project or the Crystallography Open Database and relaxing it with the learned potential PET-OMat"}, "ground_state": {"method": "r²SCAN+rVV10", "program": "dft", "energy_above_hull_meV_per_atom": 2, "magnetic_order": "none"}, "notes_on_the_results": {"notes": ["The conductivity would be 27% higher without four-phonon scattering, and 1% lower in the relaxation-time approximation.", "Our own correction for the longest sound waves, which phono3py's mesh samples poorly, gives 13% of the conductivity.", "A separate calculation of its harmonic spectrum, by frozen waves, found no imaginary mode at its own wavevectors."]}, "run_times": {"this_property": ["Drawing of randomly displaced supercells: 1 s on 4 vCPUs (Intel Xeon).", "r²SCAN+rVV10 single point, 58 runs: from 5 s (24 atoms, 12 k-points) to 28 s (40 atoms, 9 k-points) on 16 vCPUs, summing to 11 min.", "r²SCAN+rVV10 single point, 24 runs: from 11 s (24 atoms, 2×2×2 k-mesh) to 21 s (32 atoms, 4 k-points) on 4 vCPUs (AMD EPYC), summing to 6.4 min.", "r²SCAN DFPT permittivity and Born charges with their ground state (8 atoms, 54 k-points, 54-point k-mesh for the density and further k-points of its own for the field's response): 31 s on 4 vCPUs (AMD EPYC).", "phono3py and FourPhonon, phonon Boltzmann transport with three-phonon scattering and randomly sampled four-phonon processes, after a fit of force constants to given forces (8 atoms, 1,331 three-phonon q-points): 72 s on 16 vCPUs (AMD EPYC).", "Together these used 3.8 vCPU-hours."]}}